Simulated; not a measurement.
{"formula": "C16H18", "space_group": "P2_1/c", "property": "relaxed structure and formation energy", "method": {"name": "r²SCAN+rVV10", "program": "dft", "known_error": "On molecular and organic crystals with hydrogen in our tests, none with a Hubbard U, it put 14 formation energies 0.1 eV per atom below their measured enthalpies, and made volumes 5% too small, on average. Its competing phases and elements may have used any of our builds. Put on one zero, their energies agreed within 0.13 meV per atom in nine of ten, but about one magnetic run in fifty ended in another state."}, "notes": ["The hull is built from a list of measured and predicted phases of these elements, in the same method. Most of those were relaxed by a learned potential and then loosely by DFT, which in a few left the potential's cell as it was.", "The formation energy leaves out zero-point energy, which matters with so much hydrogen.", "The cohesive energy is relative to free atoms, and not to free molecules.", "An organic compound can lie far above the hull and still keep, since its bonds change only over high barriers.", "The groups are judged by their atoms' distances, and leave out bonds to metals.", "A label such as C1 counts that element's sites, in the structure's order.", "The formation energy is relative to graphite and H₂ molecules.", "Our list of phases has no other structure of this formula, so none was compared.", "In a crystal of molecules, the gap in r²SCAN+rVV10 was typically 35 to 45% narrower than by G₀W₀ in our tests."], "values": {"formation_energy_eV_per_atom": -0.063, "energy_above_hull_meV_per_atom": 107, "cohesive_energy_eV_per_atom": 4.93, "band_gap_eV": 4.33, "gap_is_direct": true, "least_direct_gap_eV": 4.33, "density_g_per_cm3": 1.21, "volume_Å3_per_atom": 8.47, "magnetic_order": "none", "covalent_groups_of_non_metals_per_formula_unit": {"C16H18": 1}, "dimensions_of_bonding": 0, "is_polar": false, "nearest_neighbours_Å": {"C–H": 1.08, "C–C": 1.39}, "neighbours": {"C1 and C2": "2 H at 1.09 to 1.10 Å (107° apart) and 2 C at 1.50 to 1.53 Å (C–C–C 112°)", "C3, C5, C6, C7 and C8": "1 H at 1.08 to 1.09 Å and 2 C at 1.39 to 1.40 Å (C–C–C 119 to 121°)", "C4": "3 C (2 at 1.40 and 1 at 1.50 Å)", "H1, H2, H3, H4, H5, H6, H7, H8 and H9": "1 C at 1.08 to 1.10 Å"}, "lowest_mixture_of_other_formulas": [{"formula": "CH4", "space_group": "I-43m", "share_of_atoms": 0.662, "formation_energy_eV_per_atom": -0.258, "structure_is_from": "the Materials Project"}, {"formula": "C", "share_of_atoms": 0.338}], "energy_above_that_mixture_meV_per_atom": 107}, "measured": ["Measured at an unlisted temperature: a = 5.787 Å, b = 8.776 Å, c = 12.617 Å and β = 91.25° (Acta Crystallographica E, 2005; COD 2207451). The relaxed volume is 10.1% smaller. In the measured cell, the relaxed fractional coordinates put every atom but H within 0.17 Å of its measured place, and every H within 0.30 Å. A measured place of H is often rough, above all where it was found with X-rays, which hardly see H and put it too near the atom that it is bonded to.", "Measured: volume 9.42 Å³/atom (293 K, diffraction)."], "structure": {"cell": {"a": 5.556, "b": 8.461, "c": 12.261, "beta": 92.48}, "sites": [["C", "4e", 0.0227, 0.1368, 0.1281], ["C", "4e", 0.0709, 0.5053, 0.4485], ["C", "4e", 0.0936, 0.5801, 0.1788], ["C", "4e", 0.1352, 0.6614, 0.277], ["C", "4e", 0.248, 0.5972, 0.0932], ["C", "4e", 0.3351, 0.7612, 0.2864], ["C", "4e", 0.4451, 0.6984, 0.1035], ["C", "4e", 0.4875, 0.7191, 0.7005], ["H", "4e", 0.0328, 0.2468, 0.0813], ["H", "4e", 0.061, 0.0021, 0.3293], ["H", "4e", 0.0598, 0.1079, 0.9051], ["H", "4e", 0.2061, 0.1076, 0.1575], ["H", "4e", 0.2137, 0.5314, 0.018], ["H", "4e", 0.2618, 0.5262, 0.4705], ["H", "4e", 0.3726, 0.6752, 0.8621], ["H", "4e", 0.3603, 0.1395, 0.7899], ["H", "4e", 0.4353, 0.214, 0.4633]], "relaxed_in": "r²SCAN+rVV10", "before_relaxation": {"source": "a measured one from the Crystallography Open Database", "space_group": "P2_1/c", "cell": {"a": 5.787, "b": 8.776, "c": 12.617, "beta": 91.25}, "sites": [["C", "4e", 0.0116, 0.1313, 0.1244], ["C", "4e", 0.0727, 0.5066, 0.4507], ["C", "4e", 0.1013, 0.5751, 0.1875], ["C", "4e", 0.1419, 0.6522, 0.2815], ["C", "4e", 0.248, 0.5911, 0.103], ["C", "4e", 0.332, 0.7472, 0.2876], ["C", "4e", 0.4356, 0.6863, 0.111], ["C", "4e", 0.4772, 0.736, 0.7031], ["H", "4e", 0.026, 0.2277, 0.084], ["H", "4e", 0.031, 0.0078, 0.3194], ["H", "4e", 0.073, 0.0921, 0.9129], ["H", "4e", 0.167, 0.1023, 0.1482], ["H", "4e", 0.221, 0.534, 0.0403], ["H", "4e", 0.234, 0.5285, 0.4736], ["H", "4e", 0.362, 0.6955, 0.8535], ["H", "4e", 0.392, 0.1662, 0.7899], ["H", "4e", 0.462, 0.1975, 0.4495]]}}, "notes_on_the_results": {"notes": ["DFT reaches this structure both by itself and after a learned potential has taken the relaxation's first steps. No distortion of lower symmetry was looked for, except any that an order of spins or orbitals brings, so the crystal may be unstable against one.", "Its volume ends 10% smaller than in the measured structure from which it began. The calculation leaves out thermal and zero-point expansion.", "The strongest bonds, judged by their lengths, form separate C₁₆H₁₈ groups, and the shortest contact between those is H–H at 2.25 Å. Between atoms other than H it is C–C at 3.58 Å.", "No moments survive from a start with parallel spins.", "The band gap is direct, at the zone-boundary point k = (0.5, 0, 0). Here k is in the reciprocal axes of the conventional cell."]}, "run_times": {"relaxation_and_ground_state": ["The learned potential PET-MAD, first guess at the structure, which DFT may not use (68 atoms): 27 s on 4 vCPUs (Intel Xeon).", "r²SCAN+rVV10 single point, 2 runs (68 atoms, 16 k-points, spin-polarised): 18 to 27 s each on 16 vCPUs (Intel Xeon).", "r²SCAN+rVV10 relaxation, 3 runs (68 atoms): from 8 s (12 k-points, 9 steps) to 33 s (16 k-points, 12 steps) on 16 vCPUs, summing to 49 s.", "r²SCAN+rVV10 single point with band energies, 3 runs (68 atoms, 16 k-points): from 12 s (bands at 17 k-points) to 28 s (bands at 30 k-points) on 16 vCPUs (Intel Xeon), summing to 65 s.", "Together these used 44 vCPU-minutes."]}}